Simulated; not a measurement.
{"formula": "Ta4AlC3", "space_group": "P6_3/mmc", "property": "the phonon spectrum, its stability, and the vibrational entropy and zero-point energy", "method": {"name": "harmonic phonons, starting from the crystal as relaxed in r²SCAN", "program": "dft", "settings": {"functional": "r2SCAN"}, "run_in": "r²SCAN", "by_quantity": ["standard entropy: r²SCAN, harmonic, at 298 K", "heat capacity: r²SCAN, harmonic, at constant volume, at 298 K", "highest phonon at Γ without LO–TO splitting: r²SCAN, harmonic"], "in_general": "Force constants come from frozen waves, after relaxing the crystal again if the functional is another, and the LO–TO splitting from Born charges. Anharmonicity is left out, so a structure that heat keeps stable can have imaginary modes. Soft modes depend strongly on the cell, and therefore on the functional. Nine in ten simple crystals' entropies lie within 6% of measured ones (76 tests; CRC Handbook; Robie and Hemingway, 1995). The DFT code gives the forces and Born charges. Our own scripts find the force constants and frequencies at the calculated wavevectors. phonopy interpolates between them, and the scripts sum over its modes.", "caveats": ["Two forms have this group. This is β, with some Ta in trigonal prisms of C, and α is calculated apart."]}, "notes": ["Dispersion: every mode's frequency in cm⁻¹ along three lines from Γ, in the reciprocal axes of the conventional cell, up to the wave that doubles the primitive cell. A point with * is interpolated."], "structure": {"cell": {"a": 3.089, "c": 24.614}, "sites": [["Ta", "4f", "1/3", "2/3", 0.0547], ["Ta", "4f", "1/3", "2/3", 0.6593], ["Al", "2c", "1/3", "2/3", 0.25], ["C", "2a", 0, 0, 0], ["C", "4e", 0, 0, 0.1104]], "relaxed_in": "r²SCAN", "starting_structure": "a calculated one from the Materials Project"}, "values": {"has_no_imaginary_phonon_by_r²SCAN": true, "lowest_optical_phonon_at_Γ_(negative_if_imaginary)_by_r²SCAN_in_cm⁻¹": 41, "highest_phonon_at_Γ_without_the_LO_shift_by_r²SCAN_in_cm⁻¹": 714, "lowest_phonon_among_the_waves_that_double_the_cell_(negative_if_imaginary)_by_r²SCAN_in_cm⁻¹": 22, "most_imaginary_phonon_(negative_or_0_if_there_is_none)_by_r²SCAN_in_cm⁻¹": 0, "top_of_the_phonon_spectrum_by_r²SCAN_in_cm⁻¹": 715, "mean_phonon_frequency_by_r²SCAN_in_cm⁻¹": 342, "ratio_of_the_lowest_phonon_gap's_upper_edge_to_its_lower_(1_if_there_is_no_gap)_by_r²SCAN": 1.24, "zero-point_energy_by_r²SCAN_in_meV_per_atom": 63.6, "vibrational_entropy_at_298_K_by_r²SCAN_in_J/(K·mol_of_atoms)": 22.1, "harmonic_heat_capacity_at_298_K_by_r²SCAN_in_J/(K·mol_of_atoms)": 19.2}, "notes_on_the_results": {"notes": ["Harmonic phonons with r²SCAN, by frozen waves at 8 distinct wavevectors, interpolated by phonopy from a superlattice that is at least 12 Å across. The softest waves were calculated again with more k-points. The electrons are smeared by 0.15 eV, which weakens any anomaly that comes from the Fermi surface.", "Stability: no mode is imaginary at the wavevectors that were calculated, and the interpolation finds none between them, though it can miss a weak instability to a uniform strain.", "At Γ the optical modes are at 41 (×2), 45 (×2), 63, 71 (×2), 95 (×2), 97, 105 (×2), 125 (×2), 128 (×2), 129, 165, 182, 188 (×4), 202, 209, 346, 348, 549, 552, 558 (×2), 558 (×2), 623 (×2), 623 (×2), 635 (×2), 635 (×2), 646, 646, 713 and 714 cm⁻¹. The whole spectrum's top is 715 cm⁻¹.", "On the zone's boundary, where a wave doubles the cell, the lowest mode at each point is 22 cm⁻¹ at A, 119 cm⁻¹ at M and 121 cm⁻¹ at L. The softest has 93% of its kinetic energy on Ta, and moves the atoms mostly perpendicular to c.", "Branches, with each element's share of their kinetic energy: 28 from 0 to 278 cm⁻¹ (85% Ta, 14% Al); 2 from 346 to 350 cm⁻¹ (97% Al); 6 from 549 to 611 cm⁻¹ (98% C); 12 from 621 to 715 cm⁻¹ (99% C). The widest gap between them spans 199 cm⁻¹. The lowest gap runs from 278 to 346 cm⁻¹, and the frequency of its upper edge is 1.24 times that of its lower edge.", "The mean frequency is 342 cm⁻¹. By element it is 153 for Ta, 259 for Al and 621 for C. At 298 K the root-mean-square displacement along one axis, averaged over all directions, is 0.049 Å for Ta, 0.077 Å for Al and 0.058 Å for C.", "The zero-point energy is 63.6 meV per atom, and the vibrational free energy, with it, is 31 meV per atom at 298 K, −63 at 600 K and −244 at 1000 K. At 298 K the entropy is 22.1 and the heat capacity at constant volume 19.2 J/(K·mol of atoms), which is 77% of 3R. These leave out anharmonicity, thermal expansion and the electrons' part.", "Along (ζ, 0, 0), ζ = 0: 0 (×3), 41 (×2), 45 (×2), 63, 71 (×2), 95 (×2), 97, 105 (×2), 125 (×2), 128 (×2), 129, 165, 182, 188 (×4), 202, 209, 346, 348, 549, 552, 558 (×2), 558 (×2), 623 (×2), 623 (×2), 635 (×2), 635 (×2), 646, 646, 713, 714; ζ = 1/4: 89, 94, 100, 103, 107, 109, 110, 113, 128, 128, 131, 135, 136, 137, 138, 141, 146, 147, 166, 166, 172, 180 (×2), 186, 190, 190, 246, 247, 348, 349, 555, 556, 575, 576, 587, 587, 634, 634, 638, 638, 640, 641, 644 (×2), 646, 646, 711, 711; ζ = 1/2: 119, 126, 126, 127, 133, 134, 135, 142, 142, 147, 152, 152 (×2), 152, 154, 154, 155, 164, 191 (×2), 191, 192, 199, 204, 209, 209, 277, 278, 350, 350, 567, 570, 584, 584, 611, 611, 624, 625, 637, 638, 645, 645, 647, 648, 656, 658, 711, 711.", "Along (ζ, ζ, 0), ζ = 0: as above; ζ = 1/3*: 116 (×2), 122 (×2), 128 (×2), 148 (×2), 160 (×2), 164 (×2), 170, 172, 177 (×2), 178, 178 (×2), 184, 189, 194, 211, 213, 247, 248, 248 (×2), 348 (×2), 562, 564, 585 (×2), 586 (×2), 621, 622, 659 (×2), 660 (×2), 666 (×2), 667 (×2), 668, 669; ζ = 1/2: 119, 126, 126, 127, 133, 134, 135, 142, 142, 147, 152, 152 (×2), 152, 154, 154, 155, 164, 191 (×2), 191, 192, 199, 204, 209, 209, 277, 278, 350, 350, 567, 570, 584, 584, 611, 611, 624, 625, 637, 638, 645, 645, 647, 648, 656, 658, 711, 711.", "Along (0, 0, ζ), ζ = 0: as above; ζ = 1/4*: 11 (×2), 20, 33 (×2), 53 (×2), 55, 68 (×2), 97 (×2), 103 (×2), 104, 125, 125 (×2), 127 (×2), 168, 180, 188 (×4), 203, 208, 346, 348, 549, 552, 558 (×2), 558 (×2), 623 (×4), 635 (×2), 635 (×2), 646, 646, 713, 714; ζ = 1/2: 22 (×4), 39 (×2), 61 (×4), 100 (×4), 115 (×2), 126 (×4), 175 (×2), 188 (×4), 206 (×2), 347 (×2), 551 (×2), 558 (×4), 623 (×4), 635 (×4), 646 (×2), 714 (×2)."]}, "run_times": {"this_calculation": ["r²SCAN single point (16 atoms, 512 k-points): 28 s on 4 vCPUs (Intel Xeon).", "r²SCAN single point, 65 runs: from 10 s (16 atoms, 1,728 k-points) to 10 min (64 atoms, 128 k-points) on 16 vCPUs, summing to 2.9 h.", "phonopy, phonon spectrum and thermal properties from given force constants (16 atoms): 2 s on 4 vCPUs (AMD EPYC).", "phonopy, phonon dispersion from given force constants (16 atoms): 2 s on 4 vCPUs (AMD EPYC).", "Together these used 46 vCPU-hours."]}}